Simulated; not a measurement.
{"formula": "Rb3AsO4", "space_group": "Pnma", "property": "Bader charges", "method": {"name": "r²SCAN, with Bader's analysis of the density", "program": "our DFT code", "known_error": "In our tests on over 100 crystals, our DFT code's and VASP's mean charges of an element differed by 0.01 e in the median, and by about 0.3 e at most, in perchlorates, where our DFT code's match a calculation with all the electrons."}, "notes": ["A Bader charge is not an oxidation state: in a salt it's usually smaller, and in an alloy it also counts how the atoms share the space.", "Our own script averages the atoms' charges, and gives any maximum of the density on a bond between two like atoms of a non-metal or metalloid to those atoms.", "The remaining notes are on the crystal's structure and ground state.", "The gap in r²SCAN is typically 20 to 30% too narrow, by our tests."], "caution": "The crystal's structure or ground state is in some doubt; see the notes after the results.", "structure": {"cell": {"a": 11.938, "b": 8.595, "c": 6.365}, "sites": [["Rb", "4c", 0.0701, 0.25, 0.138], ["Rb", "8d", 0.1446, 0.007, 0.696], ["As", "4c", 0.3859, 0.25, 0.7805], ["O", "4c", 0.266, 0.25, 0.925], ["O", "4c", 0.4962, 0.25, 0.9506], ["O", "8d", 0.1092, 0.5874, 0.1294]], "relaxed_in": "r²SCAN", "starting_structure": "a calculated one from the Materials Cloud three-dimensional crystals database, as copied in the data set Massive Atomic Diversity"}, "values": {"mean_charges_e": {"Rb": 0.86, "As": 2.73, "O": -1.33}, "mean_basin_volumes_Å3": {"Rb": 26.1, "As": 7.9, "O": 18.4}}, "ground_state": {"method": "r²SCAN", "program": "our DFT code", "energy_above_hull_meV_per_atom": 0, "magnetic_order": "none"}, "notes_on_the_results": {"notes": ["The basins leave out 2% of the cell, where the density is under 0.001 electrons per bohr³.", "The remaining notes are on the crystal's structure and ground state.", "Only estimates put some other structures of this formula higher, so one may still be lower. They rest partly on a stored DFT result in our DFT code's r²SCAN+rVV10, shifted by a fit to the scale of our DFT code's r²SCAN, and partly on a structure that a learned potential relaxed, and DFT didn't."]}, "run_times": {"this_property": ["Our DFT code, r²SCAN single point with Bader charges (32 atoms, 72 k-points): 15 s on 16 vCPUs (AMD EPYC)."]}}